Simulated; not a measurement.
{"series": "Rh(CH2CHCH2)* + O* → Rh(CH2CHCH)* + OH*, on the clean faces of conductors", "what_changes": "the face", "about": "These values are gathered from the members' own records, and the series may have further members that aren't given here. A pair of members is compared in the methods that have both. The methods disagree on it if two put it in opposite orders, each by more than any stated margin, and it's otherwise too close to tell if one is within that margin. Signs are counted likewise. A percentage is null where the mean size is within the margin. Agreement between methods doesn't show that they're right.", "quantities": [{"quantity": "the reaction's energy, in eV", "methods_and_checks": ["Plane-wave PAW DFT. rev-vdW-DF2 made the structures and vibrations, from starts that learned potentials proposed, and r²SCAN+rVV10, optB88-vdW and RPBE are single points on those structures. optB88-vdW is close kin to rev-vdW-DF2, so their agreement shows little, and RPBE has no dispersion, so it binds large fragments too weakly. A star marks what is adsorbed. Each fragment is alone in its cell on a clean face, where a film that grows is crowded and rough. Energies are electronic, with no zero-point energy unless they say so. Against 9 binding energies of H, O and small molecules on Ru, Rh and Ir, derived from measurements, the mean absolute error was 0.33 eV (29% of the mean size) in rev-vdW-DF2, 0.49 (43%) in r²SCAN+rVV10, 0.33 (29%) in optB88-vdW and 0.29 (25%) in RPBE. In rev-vdW-DF2, all of them were too strong. RPBE's error is mostly that of NH₃ and two alkanes, which it binds too weakly or not at all. In rev-vdW-DF2, 7 differences between them of over 0.2 eV (0.61 on average) were 25% off, and 100% had the right sign. So rev-vdW-DF2 missed our pass mark (0.2 eV and 25%, with differences under 50% off and 85% right in sign). Trends between faces are barely tested. No measured case had a halogen, a precursor or a large ligand, or was on Mo or a compound. In all 26 whole reactions that were checked against tabulated enthalpies (of metal halides, carbonyls and RuO₄), all four methods put the way from the gaseous precursor to the film too far uphill, by a mean 1.6 to 1.9 eV a molecule (47% to 57% of the mean size). Their spread doesn't show this error, and how it's shared among the steps is unknown."], "members": [{"member": "Rh(100)", "rev-vdW-DF2": -0.14, "r²SCAN+rVV10": -0.15, "optB88-vdW": -0.11, "RPBE": -0.24}, {"member": "Rh(111)", "rev-vdW-DF2": 0.08, "r²SCAN+rVV10": -0.08, "optB88-vdW": 0.16, "RPBE": 0.61}, {"member": "Rh(211)", "rev-vdW-DF2": -0.14, "r²SCAN+rVV10": -0.22, "optB88-vdW": -0.13, "RPBE": -0.1}], "agreement": {"margin": 0.05, "all methods but RPBE": {"on_each_member's_sign": {"agree": 2, "disagree": 1}, "on_each_pair's_order": {"agree": 2, "disagree": 0, "too_close_to_tell": 1}}, "all methods": {"on_each_member's_sign": {"agree": 2, "disagree": 1}, "on_each_pair's_order": {"agree": 2, "disagree": 1}}, "r²SCAN+rVV10 against rev-vdW-DF2": {"on_each_member's_sign": {"agree": 2, "disagree": 1}, "on_each_pair's_order": {"agree": 2, "disagree": 0, "too_close_to_tell": 1}, "mean_difference": -0.0833, "mean_absolute_difference_as_percent_of_the_mean_size": 69.4, "mean_absolute_difference_in_changes_between_members_as_percent_of_their_mean_size": 68.2}, "optB88-vdW against rev-vdW-DF2": {"on_each_member's_sign": {"agree": 3, "disagree": 0}, "on_each_pair's_order": {"agree": 2, "disagree": 0, "too_close_to_tell": 1}, "mean_difference": 0.04, "mean_absolute_difference_as_percent_of_the_mean_size": 33.3, "mean_absolute_difference_in_changes_between_members_as_percent_of_their_mean_size": 31.8}, "RPBE against rev-vdW-DF2": {"on_each_member's_sign": {"agree": 3, "disagree": 0}, "on_each_pair's_order": {"agree": 2, "disagree": 0, "too_close_to_tell": 1}, "mean_difference": 0.157, "mean_absolute_difference_as_percent_of_the_mean_size": 186.1, "mean_absolute_difference_in_changes_between_members_as_percent_of_their_mean_size": 286.4}}}, {"quantity": "the barrier, as the rise from the reactants to the highest of them, the top and the products, in eV", "methods_and_checks": ["Plane-wave PAW DFT. rev-vdW-DF2 made the structures and vibrations, from starts that learned potentials proposed, and r²SCAN+rVV10, optB88-vdW and RPBE are single points on those structures. optB88-vdW is close kin to rev-vdW-DF2, so their agreement shows little, and RPBE has no dispersion, so it binds large fragments too weakly. A star marks what is adsorbed. Each fragment is alone in its cell on a clean face, where a film that grows is crowded and rough. Energies are electronic, with no zero-point energy unless they say so. Against 15 barriers of small molecules on Ru, Rh, Ir and NiAl, derived from measurements (three are those of functionals that match molecular beams, one of them RPBE), the mean absolute error was 0.41 eV (46% of the mean size) in rev-vdW-DF2, 0.50 (55%) in r²SCAN+rVV10, 0.35 (39%) in optB88-vdW and 0.16 (18%) in RPBE. On average rev-vdW-DF2 put the 7 from the gas 0.56 eV (77%) too low, the 5 splittings on the surface 0.29 eV (31%) too low and the 3 recombinations 0.28 eV (22%) too high. In rev-vdW-DF2, 29 differences between them of over 0.2 eV (0.87 on average) were 58% off, and 86% had the right sign. So rev-vdW-DF2 missed our pass mark (0.2 eV and 25%, with differences under 50% off and 85% right in sign). RPBE met it. Trends between faces are barely tested. No measured case had a halogen, a precursor or a large ligand, or was on Mo or a silicide. In all 26 whole reactions that were checked against tabulated enthalpies (of metal halides, carbonyls and RuO₄), all four methods put the way from the gaseous precursor to the film too far uphill, by a mean 1.6 to 1.9 eV a molecule (47% to 57% of the mean size). Their spread doesn't show this error, and how it's shared among the steps is unknown."], "members": [{"member": "Rh(100)", "rev-vdW-DF2": 0.92, "r²SCAN+rVV10": 1.0, "optB88-vdW": 1.01, "RPBE": 0.92}, {"member": "Rh(111)", "rev-vdW-DF2": 1.33, "r²SCAN+rVV10": 1.38, "optB88-vdW": 1.4, "RPBE": 1.65}, {"member": "Rh(211)", "rev-vdW-DF2": 1.24, "r²SCAN+rVV10": 1.33, "optB88-vdW": 1.25, "RPBE": 1.35}], "agreement": {"margin": 0.05, "all methods but RPBE": {"on_each_member's_sign": {"agree": 3, "disagree": 0}, "on_each_pair's_order": {"agree": 2, "disagree": 0, "too_close_to_tell": 1}}, "all methods": {"on_each_member's_sign": {"agree": 3, "disagree": 0}, "on_each_pair's_order": {"agree": 2, "disagree": 0, "too_close_to_tell": 1}}, "r²SCAN+rVV10 against rev-vdW-DF2": {"on_each_member's_sign": {"agree": 3, "disagree": 0}, "on_each_pair's_order": {"agree": 2, "disagree": 0, "too_close_to_tell": 1}, "mean_difference": 0.0733, "mean_absolute_difference_as_percent_of_the_mean_size": 6.3, "mean_absolute_difference_in_changes_between_members_as_percent_of_their_mean_size": 9.8}, "optB88-vdW against rev-vdW-DF2": {"on_each_member's_sign": {"agree": 3, "disagree": 0}, "on_each_pair's_order": {"agree": 3, "disagree": 0}, "mean_difference": 0.0567, "mean_absolute_difference_as_percent_of_the_mean_size": 4.9, "mean_absolute_difference_in_changes_between_members_as_percent_of_their_mean_size": 19.5}, "RPBE against rev-vdW-DF2": {"on_each_member's_sign": {"agree": 3, "disagree": 0}, "on_each_pair's_order": {"agree": 3, "disagree": 0}, "mean_difference": 0.143, "mean_absolute_difference_as_percent_of_the_mean_size": 12.3, "mean_absolute_difference_in_changes_between_members_as_percent_of_their_mean_size": 78.0}}}]}